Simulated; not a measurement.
{"film": "amorphous Ga–Zn oxide (Ga:Zn = 1:1)", "defect": "one added H", "method": "Plane-wave PAW DFT in VASP 6.6.1, with the potentials In_d, Ga_d_GW, Zn, O and H, at 450 eV, in a periodic amorphous cell of about 72 metal atoms, made self-consistent at the one k-point (¼, ¼, ¼). Each run begins with a rough one in PBEsol, which in a charged cell gives a BRMIX warning, as it starts from neutral atoms. Every run is a single point at a structure that r²SCAN relaxed in our DFT code, in a cell that a learned potential had quenched. A defect's structure is a minimum from a search about one site. It needn't be the lowest there, nor its charge the stable one. The cell has one defect for about 100 O, and a uniform background cancels any charge. Its O are matched to the perfect film's by the least movement, which also names any vacant site, and a distance from the defect is from the nearest of that site and its H. r²SCAN and LAK are meta-GGAs, and HSE06 is a screened hybrid. A quadrupole coupling, as NMR sees it, is C_Q = eQV_zz/h, where V_zz is the largest principal value in size of the electric field gradient at the nucleus, with the atoms at rest and no spin. η is that tensor's asymmetry, from 0 to 1, and near 1 the sign of C_Q means little. Q is 2.85783 for ²H, −25.58 for ¹⁷O, 772 for ¹¹⁵In, 107 for ⁷¹Ga and 122 for ⁶⁷Zn, in mb (Pyykkö, Mol. Phys. 116, 1328, 2018), the last good to 8%. The cores are frozen, so their polarisation is left out. The atoms described are any H, any hydroxyl's O, the nearest metal to any H on metal and, where electrons are trapped, the nearby metal or pair of metals whose spheres gain most s electrons in r²SCAN. Beside an H, those must also match the metals that hold the electrons in our DFT code. If that leaves no O or no metal, the most changed one is added, which is that within 4 Å whose 1s level the defect moves most, up or down. In, Ga and Zn count as bonded to O within 2.65, 2.35 and 2.5 Å, and to H within 2.45, 2.2 and 2.25, and H to O within 1.3.", "film's_making": "The film is modelled by 8 cubic, periodic and stoichiometric cells of 162 atoms, with no surface and no hydrogen of their own. A learned potential cooled each from a melt, at 10 K/ps from 1,900 to 700 K, at no pressure. r²SCAN relaxed the cells to zero pressure, though a cube keeps a shear stress of about 1 GPa, and aged them: it put a vacancy (neutral, and +2) or a proton at each O, or a hydride beside each metal atom, relaxed, undid that and relaxed again, and kept any form that was over 0.04 eV lower with no O–O or metal–metal bond. A wider search can still find lower ones. A sputtered or ALD film isn't made so, and its structure may differ.", "known_errors": "Against PySCF's r²SCAN with all electrons in 11 small molecules, the gradients at In, Ga and Zn were on average 10 to 12% too small with the usual potentials, and 2 to 4% with semicore ones, which free the next s and p shells. With either they were about 4% too small at O, and 3% too large at H. In four cells of amorphous InGaZnO₄, semicore potentials raised In's by 10%, Ga's by 9% and Zn's by 4%. No value here is corrected for that. In five defects' cells with the usual potentials, a cutoff of 600 eV or four k-points moved an element's in r²SCAN by under 1% on average. No larger cell was tried, and no second code has repeated a film.", "lab_check": "Against seven measured couplings of Zn, Ga and O in crystalline oxides and hydroxides, r²SCAN's median miss was 20%, which misses our bar of 15%, LAK's 20% and HSE06's 18%. r²SCAN's were 20 to 26% too small at three Ga, 43% at the one Zn, and up to 17% too large at three O. With semicore potentials, which we tried afterwards, its median miss was 18%. We found none at In or H, or in a film.", "series": "Quadrupole couplings: added H atoms in amorphous Ga–Zn oxide (Ga:Zn = 1:1)", "cell": {"name": "cell 4, site 82", "atoms_with_no_defect": "Ga36 Zn36 O90", "side_Å": 12.64, "film's_density_g/cm³": 5.17}, "charge": "+1", "hydrogen_is": "a hydroxyl", "atoms_within_4_Å_of_the_defect_or_described_below,_by_their_numbers_in_this_cell,_xyz_in_Å": "H 162: 0.00 0.00 0.00; O 160: -0.35 0.04 0.91; O 152: -0.47 -0.02 -2.05; Ga 32: -2.20 0.23 0.92; Zn 42: 0.80 0.29 2.46; O 104: 1.95 -1.79 -0.98; Zn 53: -1.54 1.59 -1.94; O 158: 0.07 2.71 -1.30; O 100: -2.86 1.02 -0.63; O 142: 2.38 -0.84 1.83; Ga 33: 3.06 -0.81 0.10; Zn 50: 0.50 -3.07 -0.65; Ga 12: -1.46 -1.50 -2.43; Zn 37: 1.05 0.65 -2.98; O 156: -1.27 -2.89 -1.27; O 82: -2.96 -1.44 0.89; O 110: 3.32 1.02 0.05; O 149: -2.72 1.32 2.23", "about_this_form": ["The film doesn't go back once this defect is undone, so its changes include a lasting rearrangement."], "nuclei": [{"nucleus": "²H of atom 162", "is": "a hydroxyl's H", "neighbours_(and_how_many_O_each_metal_has)": "nearest O at 0.973 and 2.10 Å; its O has Ga at 1.86 Å (4 O), Zn at 1.95 Å (4 O)", "C_Q_MHz": {"r²SCAN": 0.271, "LAK": 0.271, "HSE06": 0.272}, "η": {"r²SCAN": 0.09, "LAK": 0.09, "HSE06": 0.08}}, {"nucleus": "¹⁷O of atom 160", "is": "a hydroxyl's O", "neighbours_(and_how_many_O_each_metal_has)": "Ga at 1.86 Å (4 O), Zn at 1.95 Å (4 O); H at 0.973 Å", "from_the_defect_Å": 0.97, "in_the_perfect_film": "Ga at 1.82 Å (4 O), Zn at 1.89 Å (4 O), Zn at 1.96 Å (4 O)", "moved_from_there_Å": 0.31, "in_the_perfect_film_in_r²SCAN": {"C_Q_MHz": 5.11, "η": 0.48}, "C_Q_MHz": {"r²SCAN": 7.36, "LAK": 7.01, "HSE06": 7.53}, "η": {"r²SCAN": 0.77, "LAK": 0.88, "HSE06": 0.75}}, {"nucleus": "⁶⁷Zn of atom 53", "is": "the most changed metal within 4 Å", "neighbours": "O at 1.93, 1.95, 1.95 and 2.06 Å; nearest metal Ga at 2.88 Å", "from_the_defect_Å": 2.94, "in_the_perfect_film": "O at 1.94, 1.95, 1.95 and 2.14 Å; nearest metal Ga at 2.88 Å", "moved_from_there_Å": 0.24, "in_the_perfect_film_in_r²SCAN": {"C_Q_MHz": 17.9, "η": 0.75}, "C_Q_MHz": {"r²SCAN": 14.6, "LAK": 14.9, "HSE06": 14.8}, "η": {"r²SCAN": 0.78, "LAK": 0.76, "HSE06": 0.78}}], "other_atoms_within_4_Å": {"columns": "the atom (and its neighbours), its distance from the defect in Å, C_Q in MHz in the perfect film in r²SCAN, the same here in r²SCAN, LAK and HSE06, and η here in r²SCAN", "rows": ["O 152 (GaZn2, was GaZn3) 2.10 -2.54 -3.81 -3.62 -3.95 0.64", "Ga 32 (4 O) 2.40 9.9 -16.2 -16.2 -16.8 0.27", "Zn 42 (4 O) 2.60 -34.3 30.8 31.4 31.1 0.62", "O 104 (Ga2Zn) 2.82 4.70 5.52 5.16 5.73 0.39", "O 158 (Ga2Zn, was Ga2Zn2) 3.00 3.09 5.21 4.85 5.38 0.57", "O 100 (Ga2Zn) 3.10 5.59 5.60 5.31 5.73 0.35", "O 142 (Ga2Zn, was Ga2Zn2) 3.11 3.64 4.60 4.31 4.77 0.50", "Ga 33 (4 O) 3.17 13.2 -14.7 -14.6 -15.2 0.70", "Zn 50 (4 O) 3.18 35.3 40.7 41.7 41.4 0.24", "Ga 12 (4 O) 3.20 18.8 17.2 17.3 18.0 0.54", "Zn 37 (4 O) 3.23 12.5 -26.4 -26.7 -27.4 0.81", "O 156 (GaZn2) 3.40 5.46 4.52 4.21 4.65 0.32", "O 82 (Ga2Zn) 3.41 5.66 5.48 5.03 5.68 0.53", "O 110 (Ga2Zn, was Ga2Zn2) 3.47 3.17 4.80 4.40 5.02 0.78", "O 149 (GaZn2, was Ga2Zn) 3.76 4.95 4.80 4.36 4.98 0.56"]}, "run_times": ["r²SCAN ground state, with core levels and field gradients, in VASP, 2 runs (162 to 163 atoms): 352 to 428 s each on 16 vCPUs (AMD EPYC, Intel Xeon).", "LAK ground state, with core levels and field gradients, in VASP (163 atoms): 588 s on 16 vCPUs (Intel Xeon).", "HSE06 ground state, with core levels and field gradients, in VASP (163 atoms): 2,512 s on 16 vCPUs (AMD EPYC)."]}